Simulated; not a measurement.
{"formula": "K2InPuF8", "space_group": "I-4m2", "property": "refractive index and optical absorption", "method": {"name": "r²SCAN by independent particles, moved to HSE06's gap, without excitons, local fields, phonons or spin–orbit coupling", "program": "dft", "known_error": "We have no test on magnets, and in our tests on 54 other crystals with direct gaps over 1.2 eV, it missed the refractive index measured below the gap by 3% on average."}, "notes": ["Spin–orbit coupling, which is left out, splits a partly filled f shell, and may change the gap and this spectrum markedly.", "The onsets share the error of HSE06's gap. We have no test on such magnets, and in our tests on four magnetic dioxides of actinides HSE06 missed the measured gap by 0.3 eV on average.", "Coordinates of k are in the reciprocal axes of the conventional cell.", "The remaining notes are on the crystal's structure and ground state.", "A partly filled 5f shell has several states in r²SCAN, and a calculation can end in one that is up to 0.1 eV per atom above the lowest, with another gap and another ranking of the magnetic orders.", "r²SCAN puts the filled 5f levels of plutonium too high and the empty ones too low, so the real gap may be much wider than r²SCAN's, as it was by 1.5 to 2 eV in our tests of three dioxides.", "With spin–orbit coupling a gap in r²SCAN is usually too narrow, so it needn't be nearer the real one than the gap without.", "r²SCAN can choose the wrong magnetic order, or give one to a crystal that really has none."], "caution": "Some of these results are doubtful; see the notes after them.", "values": {"refractive_index_at_long_wavelengths": 1.53, "electronic_permittivity": 2.34, "refractive_index_at_589_nm": 1.55, "refractive_index_at_589_nm_by_polarisation": {"across c": 1.54, "along c": 1.56}, "birefringence_at_long_wavelengths": 0.018, "birefringence_at_589_nm": 0.022, "abbe_number": 41, "onset_of_direct_absorption_at_1_per_μm_eV": 2.95, "onset_above_band_gap_eV": 0.04, "onset_of_direct_absorption_at_10_per_μm_eV": 6.41, "direct_absorption_at_589_nm_per_μm": 0, "efficiency_of_an_ideal_solar_cell_0.5_μm_thick_by_direct_absorption_percent": 2.0}, "structure": {"cell": {"a": 5.804, "c": 10.801}, "sites": [["K", "2a", 0, 0, 0], ["K", "2c", 0, 0.5, 0.25], ["In", "2b", 0, 0, 0.5], ["Pu", "2d", 0, 0.5, 0.75], ["F", "16j", 0.2082, 0.2355, 0.6203]], "relaxed_in": "r²SCAN", "starting_structure": "a calculated one from the Alexandria database"}, "ground_state": {"method": "r²SCAN", "program": "dft", "energy_above_hull_meV_per_atom": 68, "magnetic_order": "ferromagnetic", "kind_of_order_is_decided_in_this_method": false}, "notes_on_the_results": {"notes": ["Every transition is moved up by 1.91 eV, which makes the least direct gap 2.94 eV, as in HSE06. The band gap in HSE06 is 2.91 eV, and without a phonon or the flip of a spin nothing is absorbed between the two.", "The transition across r²SCAN's least direct gap, at the zone-boundary point k = (0.5, 0.5, 0), is forbidden or nearly so: its Kane energy 2|p|²/m is under 0.01 eV. No transition at that point up to 3.0 eV higher has a mean Kane energy of 1 eV.", "Some polarisation reaches 1 per μm at 2.94 eV, and each has done so by 3.31 eV. But they don't all reach it at once until 4.00 eV. By axis, it is first reached at 2.94 eV across c and 3.30 eV along c.", "Up to 10 eV, the mean ε₂, smoothed by 0.1 eV, has peaks of 0.22 at 4.3 eV, 0.22 at 5.1 eV, 0.41 at 6.4 eV and 1.3 at 9.2 eV.", "Sunlight (AM1.5G) offers 2.4 mA/cm² above the band gap of 2.91 eV, of which a film 500 nm thick on a mirror, with no reflection at its front, absorbs 0.9. With only the radiative loss of a perfect absorber with that gap, a film's efficiency would be 2.0%. That is as uncertain as the absorption near the edge.", "The shift exceeds the gap that it corrects, so the strength of the absorption near the edge is uncertain. Where that absorption is strong, the index is uncertain too, even at long wavelengths. In a magnet one shift for all transitions is crude, and those within an ion's own shell, which colour many such crystals, are missing. Its magnetic order, with its orbitals, has less symmetry than the given structure, and so adds to any difference between polarisations. Domains, or warmth, would average that part out. With Pu, spin–orbit coupling could lower the edge by anything from almost nothing to about 1.2 eV, and no value from this spectrum is corrected for that. If p, d or f levels of Pu form a band edge, spin–orbit coupling mixes them, which can brighten a weak or forbidden transition, though not one that parity forbids, and can shrink the spread between polarisations. r²SCAN misplaces the f levels of Pu, so the transitions from or to them are unreliable.", "The order of its spins splits polarisations that the given structure makes alike, so the spread of the onsets is unsure, and the birefringence may owe something to that order.", "The remaining notes are on the crystal's structure and ground state.", "The ground state's moments on plutonium are the spins alone, without the orbital moments that spin–orbit coupling brings. The real moments on plutonium, and their order, may be quite different, or they may vanish.", "The magnetic order is undecided, since the lowest states are too close to rank with confidence.", "A distortion to a lower symmetry strains the crystal by up to 1.4% and shifts atoms by up to 0.07 Å, which is averaged out in the structure that is given."]}, "run_times": {"this_property": ["HSE06 single point with band energies, 2 runs (12 atoms, 45 k-points, bands at 4 k-points, spin-polarised): 87 s to 1.8 min each on 16 vCPUs.", "PBEsol+U single point, 2 runs (12 atoms, 16 k-points, spin-polarised): 6 to 10 s each on 4 vCPUs (AMD EPYC).", "PBEsol+U search for the lowest filling of the orbitals (12 atoms, 16 k-points, spin-polarised, light settings): 23 s on 4 vCPUs (AMD EPYC).", "r²SCAN single point with independent-particle optics, 2 runs (12 atoms, 200 k-points, spin-polarised): 60 s (1 k-point for the optics, 29 empty bands) and 6.0 min (51 empty bands, k·p interpolation between the k-points) on 4 vCPUs (AMD EPYC).", "Together these used 83 vCPU-minutes."]}}